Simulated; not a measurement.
{"formula": "Cs2KCoF6", "space_group": "Immm", "property": "band gap", "method": {"name": "HSE06, without phonons or spin–orbit coupling", "program": "dft", "known_error": "In our tests on 44 magnetic insulators of 3d metals, HSE06 missed the measured gap, mostly an edge of absorption, by 0.7 eV on average, and was usually too wide."}, "notes": ["Whether the gap is direct is judged in the zone of the magnetic cell, which is twice as large as the crystal's primitive cell and folds its bands.", "Excitations within a partly filled d shell can absorb light far below this gap.", "The remaining notes are on the crystal's structure and ground state.", "r²SCAN+U can choose the wrong magnetic order, or give one to a crystal that really has none.", "With a U, an order of the d orbitals can distort a crystal far more than it really does."], "caution": "The crystal's structure or ground state is in some doubt; see the notes after the results.", "structure": {"cell": {"a": 6.325, "b": 6.371, "c": 9.047}, "sites": [["Cs", "4i", 0, 0, 0.2508], ["K", "2b", 0, 0.5, 0.5], ["Co", "2d", 0.5, 0, 0.5], ["F", "4j", 0.5, 0, 0.2841], ["F", "8n", 0.211, 0.2843, 0]], "relaxed_in": "r²SCAN+U (U = 2.3 eV on Co)", "starting_structure": "a calculated one from the Materials Project"}, "values": {"band_gap_eV": 4.13, "gap_type": "indirect", "least_direct_gap_eV": 4.16, "sizes_of_the_largest_moments_within_atomic_spheres_μB": {"Co": 3.22, "F": 0.1}}, "ground_state": {"method": "r²SCAN+U", "program": "dft", "energy_above_hull_meV_per_atom": 0, "band_gap_eV": 2.54, "magnetic_order": "antiferromagnetic", "kind_of_order_is_decided_in_this_method": false}, "notes_on_the_results": {"notes": ["The remaining notes are on the crystal's structure and ground state.", "The crystal's structure is within 0.1 Å of space group Fm-3m.", "The crystal's relaxation began in space group Fm-3m with 10 atoms in the primitive cell, and didn't keep that symmetry.", "The magnetic order is undecided, since the lowest states are too close to rank with confidence."]}, "run_times": {"this_property": ["HSE06 single point with band energies (20 atoms, 24 k-points, bands at 3 k-points, spin-polarised): 79 s on 16 vCPUs (AMD EPYC)."]}}